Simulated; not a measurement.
{"formula": "YCuSnSe3", "space_group": "P2_1/m", "property": "effective masses", "method": {"name": "r²SCAN+rVV10 without spin–orbit coupling or phonons, as the bare bands' conductivity masses, averaged over each edge's carriers at 300 K", "program": "The DFT code and BoltzTraP2 26.3.1", "known_error": "In our tests against HSE06 with spin–orbit coupling, r²SCAN's mean masses were 8% off for the electrons of 12 semiconductors and 13% off for the holes of nine, which were mostly too light."}, "notes": ["A carrier's mass is the harmonic mean over directions.", "The distance to the next band is the least at one k-point, among the states within 0.1 eV of the edge.", "Spin–orbit coupling on its heavy atoms can change the masses markedly.", "Coordinates of k are in the reciprocal axes of the conventional cell.", "The remaining notes are on the crystal's structure and ground state.", "r²SCAN+rVV10 puts Cu's and Ag's filled d levels too high, so such a compound's gap is typically 0.6 to 1.1 eV too narrow, and can close."], "structure": {"cell": {"a": 8.422, "b": 4.005, "c": 8.856, "beta": 103.46}, "sites": [["Y", "2e", 0.1734, 0.25, 0.1699], ["Cu", "2e", 0.5784, 0.25, 0.5777], ["Sn", "2e", 0.6851, 0.25, 0.236], ["Se", "2e", 0.0691, 0.25, 0.8349], ["Se", "2e", 0.275, 0.25, 0.4946], ["Se", "2e", 0.5981, 0.25, 0.8635]], "relaxed_in": "r²SCAN+rVV10", "starting_structure": "a calculated one from the Alexandria database"}, "values": {"electron_mass_mₑ": 0.58, "electron_masses_by_direction_mₑ": {"along b": 0.32, "at 5° from a": 0.66, "at 5° from the normal to the ab plane": 1.7}, "electron_density_of_states_mass_mₑ": 1.2, "effective_density_of_conduction_states_at_300_K_per_cm3": 3.2e+19, "conduction_bottom_at": "near k = (0, 0, 0.17)", "distance_to_the_next_conduction_band_eV": 0.0, "hole_mass_mₑ": 1.6, "hole_masses_by_direction_mₑ": {"along b": 0.73, "at 15° from the normal to the ab plane": 3.6, "at 15° from a": 5.6}, "hole_density_of_states_mass_mₑ": 3.6, "effective_density_of_valence_states_at_300_K_per_cm3": 1.7e+20, "valence_top_at": "near k = (0.35, 0.08, −0.46)", "distance_to_the_next_valence_band_eV": 0.08}, "ground_state": {"method": "r²SCAN+rVV10", "program": "dft", "energy_above_hull_meV_per_atom": 50, "magnetic_order": "none"}, "run_times": {"this_property": ["r²SCAN+rVV10 single point with band energies, 6 runs (12 atoms, 36 k-points): from 13 s (bands at 56 k-points) to 34 s (bands at 320 k-points) on 16 vCPUs (Intel Xeon), summing to 2.4 min.", "r²SCAN+rVV10 single point with band energies (12 atoms, 36 k-points, bands at 2 k-points): 12 s on 4 vCPUs (Intel Xeon).", "BoltzTraP2, band interpolation and Boltzmann transport (12 atoms, 5 bands, 758 irreducible k-points): 27 s on 4 vCPUs (AMD EPYC).", "Together these used 41 vCPU-minutes."]}}